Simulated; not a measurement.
{"formula": "Ca4Ir8P7", "space_group": "P2_1/m", "property": "electric field gradients and quadrupole couplings", "method": {"name": "r²SCAN", "program": "dft", "known_error": "These runs use's own PAW data, which differ from the ground state's."}, "notes": ["The gradients are for atoms at rest. Vzz is the tensor's principal value of largest size. A coupling is the size of eQVzz/h, for the isotope's tabulated quadrupole moment Q (Stone, IAEA, INDC(NDS)-0833, 2021). A site's number counts its element's sites in the structure's order.", "Spin–orbit coupling is left out, which can move the gradients at and beside Ir. In our tests it moved some heavy elements' by next to nothing, and Bi's in Bi₂Se₃ by over half."], "caution": "Some of these results are doubtful; see the notes after them.", "values": {"sites": {"Ca1": {"Vzz_1e21_V_per_m2": 0.5, "asymmetry": 0.45, "isotope": "43Ca", "quadrupole_coupling_size_MHz": 0.495, "highest_NQR_line_MHz": 0.104}, "Ca2": {"Vzz_1e21_V_per_m2": -2.21, "asymmetry": 0.23, "isotope": "43Ca", "quadrupole_coupling_size_MHz": 2.18, "highest_NQR_line_MHz": 0.464}, "Ca3": {"Vzz_1e21_V_per_m2": -1.45, "asymmetry": 0.26, "isotope": "43Ca", "quadrupole_coupling_size_MHz": 1.44, "highest_NQR_line_MHz": 0.305}, "Ca4": {"Vzz_1e21_V_per_m2": -1.31, "asymmetry": 0.21, "isotope": "43Ca", "quadrupole_coupling_size_MHz": 1.3, "highest_NQR_line_MHz": 0.276}, "Ir1": {"Vzz_1e21_V_per_m2": 8.3, "asymmetry": 0.1, "Vzz_axis": "at 42° to its shortest bond (to P)", "isotope": "191Ir", "quadrupole_coupling_size_MHz": 164, "highest_NQR_line_MHz": 82.0}, "Ir2": {"Vzz_1e21_V_per_m2": 44.6, "asymmetry": 0.31, "Vzz_axis": "along b", "isotope": "191Ir", "quadrupole_coupling_size_MHz": 879, "highest_NQR_line_MHz": 447}, "Ir3": {"Vzz_1e21_V_per_m2": 9.9, "asymmetry": 0.41, "Vzz_axis": "towards a neighbouring P", "isotope": "191Ir", "quadrupole_coupling_size_MHz": 195, "highest_NQR_line_MHz": 100}, "Ir4": {"Vzz_1e21_V_per_m2": -1.19, "asymmetry": 0.78, "Vzz_axis": "at 17° to its shortest bond (to P)", "isotope": "191Ir", "quadrupole_coupling_size_MHz": 23.4, "highest_NQR_line_MHz": 12.8}, "Ir5": {"Vzz_1e21_V_per_m2": 5.89, "asymmetry": 0.74, "Vzz_axis": "at 67° to its shortest bond (to P)", "isotope": "191Ir", "quadrupole_coupling_size_MHz": 116, "highest_NQR_line_MHz": 63.2}, "Ir6": {"Vzz_1e21_V_per_m2": 16.5, "asymmetry": 0.43, "Vzz_axis": "along a", "isotope": "191Ir", "quadrupole_coupling_size_MHz": 325, "highest_NQR_line_MHz": 167}, "Ir7": {"Vzz_1e21_V_per_m2": -9.54, "asymmetry": 0.98, "isotope": "191Ir", "quadrupole_coupling_size_MHz": 188, "highest_NQR_line_MHz": 108}, "Ir8": {"Vzz_1e21_V_per_m2": 3.81, "asymmetry": 0.12, "Vzz_axis": "at 69° to its shortest bond (to P)", "isotope": "191Ir", "quadrupole_coupling_size_MHz": 75.2, "highest_NQR_line_MHz": 37.7}, "P1": {"Vzz_1e21_V_per_m2": -3.92, "asymmetry": 0.02}, "P2": {"Vzz_1e21_V_per_m2": -2.56, "asymmetry": 0.66}, "P3": {"Vzz_1e21_V_per_m2": 4.15, "asymmetry": 0.02}, "P4": {"Vzz_1e21_V_per_m2": 3.7, "asymmetry": 0.78}, "P5": {"Vzz_1e21_V_per_m2": -2.88, "asymmetry": 0.84}, "P6": {"Vzz_1e21_V_per_m2": -1.8, "asymmetry": 0.28}, "P7": {"Vzz_1e21_V_per_m2": 1.33, "asymmetry": 0.51}}}, "structure": {"cell": {"a": 12.552, "b": 3.948, "c": 13.075, "beta": 98.96}, "sites": [["Ca", "2e", 0.0146, 0.25, 0.2086], ["Ca", "2e", 0.6032, 0.25, 0.7083], ["Ca", "2e", 0.7141, 0.25, 0.0653], ["Ca", "2e", 0.7835, 0.25, 0.394], ["Ir", "2e", 0.0539, 0.25, 0.4516], ["Ir", "2e", 0.1628, 0.25, 0.7731], ["Ir", "2e", 0.2291, 0.25, 0.1045], ["Ir", "2e", 0.417, 0.25, 0.501], ["Ir", "2e", 0.4859, 0.25, 0.9249], ["Ir", "2e", 0.562, 0.25, 0.2264], ["Ir", "2e", 0.8389, 0.25, 0.6418], ["Ir", "2e", 0.9231, 0.25, 0.9726], ["P", "2e", 0.0284, 0.25, 0.6282], ["P", "2e", 0.1105, 0.25, 0.938], ["P", "2e", 0.2416, 0.25, 0.4206], ["P", "2e", 0.3444, 0.25, 0.7813], ["P", "2e", 0.4091, 0.25, 0.088], ["P", "2e", 0.5562, 0.25, 0.4007], ["P", "2e", 0.8098, 0.25, 0.8118]], "relaxed_in": "r²SCAN", "starting_structure": "a measured one from the Crystallography Open Database"}, "ground_state": {"method": "r²SCAN", "program": "dft", "energy_above_hull_meV_per_atom": 0, "magnetic_order": "none"}, "notes_on_the_results": {"notes": ["At Ir4, a coarser mesh of k-points changes the gradient by 7%.", "At Ir8, a coarser mesh of k-points changes the gradient by 6%.", "By Löwdin's projections in the DFT code, Ir2's d orbitals hold 8.22 electrons, and dxy + dx²−y² − (dxz + dyz)/2 − dz² is −0.32, with z along the axis of Vzz; Ir3's d orbitals hold 8.09 electrons, and dxy + dx²−y² − (dxz + dyz)/2 − dz² is +0.09, with z along the axis of Vzz; Ir6's d orbitals hold 8.09 electrons, and dxy + dx²−y² − (dxz + dyz)/2 − dz² is −0.17, with z along the axis of Vzz. These counts move charge from anions to cations, so they compare only between sites with like neighbours, and to about 0.03 electron. A positive imbalance makes Vzz more positive, but uneven p orbitals, which aren't counted, often outweigh it.", "The gradient at Ir1, Ir2, Ir3, Ir4, Ir5, Ir6, Ir7 and Ir8 is less sure than the known error says.", "At Ca1, Ca2, Ca3, Ca4, P1, P2, P3, P4, P5, P6 and P7, a coarser mesh of k-points may change the gradient by up to a quarter, or by 0.04 × 10²¹ V/m² where it is small.", "Where the asymmetry is near 1, Vzz's sign and axis say little."]}, "run_times": {"this_property": ["r²SCAN single point with electric field gradients (38 atoms, 160 k-points): 44 s on 16 vCPUs (Intel Xeon).", "r²SCAN single point with electric field gradients on a coarser k-mesh as a check (38 atoms, 96 k-points): 4.5 min on 4 vCPUs (Intel Xeon).", "r²SCAN single point (38 atoms, 144 k-points): 83 s on 16 vCPUs (AMD EPYC).", "Together these used 52 vCPU-minutes."]}}